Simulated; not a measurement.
{"formula": "BaAu2O4", "space_group": "I4_1/a", "property": "point defect", "of": {"defect": "La on Ba's site"}, "method": {"name": "r²SCAN supercell at one k-point, searched from several starting structures in PBEsol, relaxed in VASP, given its energies by single points in our DFT code, corrected for its size, and set against HSE06's band edges", "program": "VASP 6.6.1 for the supercells' structures, with our DFT code for their energies, our DFT code for the band edges and the permittivity, and pydefect 0.10.1 for the correction", "known_error": "Twenty donors' levels were 0.15 eV from measured ones on average, but the seven deeper than 0.1 eV were 0.4 off and the worst 1.4; formation energies were 0.5 eV off for Schottky and Frenkel pairs, nearly all in halides, and a like calculation of neutral oxygen vacancies was 0.8 eV off. All those tests but the oxygen vacancies' had VASP's energies for the supercells, and not our DFT code's. The cells weren't relaxed again in our DFT code, which would usually change the energies only slightly."}, "notes": ["Charges from +1 to −1 were calculated, in a supercell of 70 atoms whose images lie 10.3 Å apart. There, at one mean-value k-point, away from Γ, VASP relaxed ten defect structures with PBEsol, and then, with r²SCAN, the best at each charge that the defect held. A relaxation stops, often at its first step in the second functional, once it is predicted to gain under 4 meV more in the first or 8 meV in the second, and that gain is counted. One that runs out of steps may have up to 50 meV left. The size correction (after Kumagai and Oba) uses a static permittivity of 9.5 to 11.4 by axis.", "The remaining notes are on the crystal's structure and ground state.", "In our tests on compounds of Rh, Ir, Pd, Pt or Au with oxygen or a halogen, the gap in r²SCAN was typically 30 to 50% narrower than HSE06's, which may itself be too wide."], "caution": "Some of these results are doubtful; see the notes after them.", "values": {"host_band_gap_eV": 3.1, "stable_charges": [1, 0], "further_charges_may_be_stable": true, "transition_levels": [{"charges": "+1/0", "above_valence_band_eV": null, "below_conduction_band_eV": null}], "formation_energy_with_fermi_level_at_valence_band_top_eV": {"+1": -0.84, "0": null}, "formation_energy_with_fermi_level_in_mid_gap_eV": 0.71, "growth_for_these_energies": {"chemical_potentials_from_elements_at_0_K_eV": {"La": -7.94, "Ba": -4.96}, "in_equilibrium_with": ["elemental Au", "solid Ba₂AuO₃ (structure by analogy)", "solid La₃AuO₆ (structure by analogy)"]}, "unpaired_electrons": {"+1": 0, "0": 1}}, "structure": {"origin_choice": 2, "cell": {"a": 6.472, "c": 10.27}, "sites": [["Ba", "4a", 0, 0.25, 0.125], ["Au", "8d", 0, 0, 0.5], ["O", "16f", 0.1491, 0.0153, 0.3291]], "relaxed_in": "r²SCAN", "starting_structure": "a measured one from the Crystallography Open Database"}, "ground_state": {"method": "r²SCAN", "program": "our DFT code", "energy_above_hull_meV_per_atom": 0, "magnetic_order": "none"}, "notes_on_the_results": {"notes": ["Aligned by the mean electrostatic potential, HSE06's valence-band top lies 0.89 eV below r²SCAN's, and its conduction-band bottom 0.41 eV above r²SCAN's, whose gap is 1.79 eV with the supercell's settings. These values leave out spin–orbit coupling, which narrows the ground state's gap by 0.09 eV. Unless it is said below, a deep level stays put while those edges move, so its depth changes by that edge's shift.", "The formation energies and levels are from single points in our DFT code with r²SCAN, at the same k-point, on the structures that VASP relaxed: the perfect cell's and the defect's at a charge of +1, and also as the trapped electron distorts it. The elements' energies are our DFT code's too, as the chemical potentials are. The structures, the spins, the orbitals that decide which states count and the relaxation that follows a capture are VASP's. So are r²SCAN's own gap and band edges above.", "It isn't known whether the defect can turn negative.", "At a charge of +1, it has 8 O at 2.55 to 2.61 Å, where Ba had 8 O at 2.77 Å. At a charge of 0 the defect has the localised electron. 40% of its orbital is on one Au, with 41% in all on four O nearby. The Au's 4 bonds to O, of 2.02 Å, lengthen by between 0.08 and 0.16 Å.", "By these energies the crystal can't form from O₂ at 1000 K and 1 bar (−1.10 eV for O), so the growth that needs the least of that gas is taken, whether or not it is the best.", "The following capture's numbers are only for information, and aren't settled, since the energy of one of its two charges isn't. At a charge of 0 the defect can capture a hole from the valence-band top, which frees 2.35 eV. The atoms then move, by 2.5 amu^½ Å in mass-weighted distance, and give 0.59 eV to phonons, so the emission peaks at 1.76 eV. Of that relaxation, 0.11 eV is the correction for the cell's size, mostly for the ions' polarisation beyond it. The motion and its forces are only those within the cell. By the forces that set off that motion, the phonons' mean energy is 50 meV, and so the Huang–Rhys factor is 12. That makes the band 0.41 eV wide at half its height in the cold, and 0.47 eV at 300 K. The two states' parabolas cross 1.3 eV up, which is the classical barrier to capture without light. Any error in HSE06's gap passes into these energies.", "Where La has a partly filled d or f shell, its levels are less sure, since r²SCAN misplaces such a shell. At a charge of −1 the extra electrons spread widely from each of the search's usual starting structures that settled in PBEsol, whose conduction band lies too low. A DX centre isn't ruled out.", "At a charge of 0 the electron is loosely trapped. In our tests such ones came out up to 1.1 eV deeper than in HSE06, so that charge's energy and levels aren't settled.", "These numbers aren't settled, and are only for information. With the Fermi level at the valence-band top, the formation energy came out at 1.51 eV at a charge of 0. A localised carrier's energy is from an orbital of the distorted cell without it, and moves with its band edge from r²SCAN to HSE06. Counted from the valence-band top, the runs put the level (+1/0) at 2.35 eV.", "With the Fermi level less than 0.84 eV above the valence-band top its energy is below zero, so it would form until it had pushed the Fermi level back.", "Only the nearest neighbours are listed, so longer bonds may be left out. HSE06 often makes so wide a gap too narrow, by a few tenths of an eV or, in the widest, by over 2 eV, so levels may lie further from one edge or both than is given, and one just inside the true gap may be missed. The edges' error also passes into the formation energies of charged states, and of those with a shallow or localised carrier."]}, "run_times": {"this_property": ["Our DFT code, r²SCAN single point, 4 runs: from 10 s (14 atoms, 4×4×4 k-mesh) to 2.7 min (70 atoms, 1 k-point, charged cell) on 4 vCPUs, summing to 5.5 min.", "Our DFT code, HSE06 single point with band energies (14 atoms, 4×4×4 k-mesh, bands at 2 k-points): 59 s on 16 vCPUs (AMD EPYC).", "Our DFT code, r²SCAN single point with band energies, 2 runs (14 atoms, 5×5×5 k-mesh): 13 s (bands at 4 k-points) and 62 s (bands at 15 k-points) on 4 vCPUs.", "Our DFT code, r²SCAN DFPT Γ-point phonons, permittivity and Born charges with their ground state (14 atoms, 75 k-points, further k-points of its own for the field's response): 1.7 min on 4 vCPUs (Intel Xeon Platinum 8375C).", "pydefect, finite-size charge corrections, 18 runs: 2 to 3 s each on 4 vCPUs, summing to 42 s.", "Its runs, timed or not, include those on the perfect crystal, and any on an element, but not those behind its hull of competing phases."]}}